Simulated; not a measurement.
{"formula": "P4S3", "space_group": "Pnma", "property": "relaxed structure and ground state", "method": {"name": "vdW-DF2", "program": "VASP 6.6.1", "in_general": "The crystal is relaxed with density functional theory in VASP, a plane-wave PAW code, using vdW-DF2, a nonlocal van der Waals functional, with spin. DFT starts from a learned potential's guess (PET-MAD or PET-OMat) where that lies near the starting structure, and from the starting structure too where the guess goes far. A few collinear magnetic orders are tried wherever a moment survives, and the relaxation keeps the starting symmetry unless such an order lowers it. All this is at 0 K, for perfectly ordered crystals, without zero-point energy, spin–orbit coupling or a Hubbard U. VASP gives the energies, forces and stresses, and our own optimiser moves the atoms and the cell, with the stress corrected for the finite cutoff."}, "values": {"volume_Å3_per_atom": 27.77, "density_g_per_cm3": 1.88, "formation_energy_eV_per_atom": -0.163, "band_gap_eV": 2.47, "least_direct_gap_eV": 2.49, "magnetic_order": "none"}, "structure": {"cell": {"a": 11.021, "b": 10.022, "c": 14.08}, "sites": [["P", "4c", 0.0218, 0.25, 0.0063], ["P", "4c", 0.0817, 0.25, 0.2425], ["P", "4c", 0.2129, 0.25, 0.6779], ["P", "4c", 0.4706, 0.25, 0.9708], ["P", "8d", 0.054, 0.1353, 0.7459], ["P", "8d", 0.2311, 0.1349, 0.1624], ["S", "4c", 0.1677, 0.25, 0.529], ["S", "4c", 0.4328, 0.25, 0.356], ["S", "8d", 0.0597, 0.585, 0.3729], ["S", "8d", 0.1476, 0.0855, 0.0291]], "relaxed_in": "vdW-DF2", "starting_structure": "a calculated one from the Materials Project", "before_relaxation": {"space_group": "Pnma", "cell": {"a": 10.702, "b": 9.864, "c": 14.258}, "sites": [["P", "4c", 0.0228, 0.25, 0.0097], ["P", "4c", 0.0797, 0.25, 0.2358], ["P", "4c", 0.208, 0.25, 0.6789], ["P", "4c", 0.4683, 0.25, 0.965], ["P", "8d", 0.048, 0.137, 0.7428], ["P", "8d", 0.2301, 0.1366, 0.16], ["S", "4c", 0.1651, 0.25, 0.5357], ["S", "4c", 0.4315, 0.25, 0.3595], ["S", "8d", 0.0634, 0.5868, 0.3724], ["S", "8d", 0.1475, 0.0875, 0.0318]]}}, "notes_on_the_results": {"notes": ["Relaxed P₄S₃: space group Pnma, 56 atoms in the primitive cell, 27.77 Å³ per atom, 1.88 g/cm³", "Neighbours: P1 and P4 have 3 S at 2.17 to 2.18 Å. P2, P3, P5 and P6 have 1 S at 2.15 to 2.16 Å and 2 P at 2.30 to 2.31 Å. S1, S2, S3 and S4 have 2 P at 2.15 to 2.18 Å (103° apart).", "The strongest bonds, judged by their lengths, form separate P₄S₃ groups, and the shortest contact between those is P–S at 3.70 Å.", "DFT ends in this structure both from the starting structure and from a learned potential's guess.", "Formation energy: −0.163 eV per atom, from black P (space group Cmce; measured enthalpies usually start from red P or else from white P, which lies higher) and orthorhombic S₈ (space group Fddd).", "Magnetism: no moments survive from a start with parallel spins.", "Band gap (vdW-DF2): 2.47 eV, indirect, from the zone-boundary point k = (0, 0.5, 0) to a point near k = (0, 0.22, 0). At their nearest, the two edges' k-points lie 0.17 Å⁻¹ apart. The least direct gap is 2.49 eV, at Γ. Here k is in the reciprocal axes of the conventional cell."]}, "run_times": {"this_calculation": ["The learned potential PET-MAD, first guess at the structure, which DFT may not use (56 atoms): 13 s on 4 vCPUs (Intel Xeon).", "VASP, vdW-DF2 single point, 2 runs (56 atoms, 4 k-points, spin-polarised, light settings): 3.2 min each on 32 vCPUs.", "The learned potential PET-OMat, finite-difference Hessian to precondition DFT's relaxation, 4 runs (56 atoms): 12 to 13 s each on 4 vCPUs (Intel Xeon), summing to 50 s.", "VASP, vdW-DF2 relaxation, 4 runs (56 atoms): from 9.6 min (4 k-points, 4 steps) to 27 min (4 k-points, 12 steps) on 32 vCPUs, summing to 84 min.", "VASP, vdW-DF2 single point with band energies (56 atoms, 8 k-points, bands at 50 k-points): 22 min on 32 vCPUs (AMD EPYC).", "Together these used 60 vCPU-hours."]}}